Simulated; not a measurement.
{"formula": "InGa3As4", "space_group": "P-43m", "property": "infrared spectrum", "method": {"name": "r²SCAN+rVV10, from the harmonic vibrations at Γ and the Born charges, with the response to a field in r²SCAN", "program": "dft", "known_error": "In our tests of r²SCAN on 200 measured infrared and Raman lines of 41 crystals, half of the frequencies were within 1.6% and nine in ten within 7%, soft ones worst, but no intensity was compared with a measurement."}, "notes": ["By symmetry, the optical modes are A1 + E, seen in Raman spectra alone; 4T2, seen in both Raman and infrared spectra; and 2T1, seen in neither.", "The lines are at their harmonic, transverse frequencies. Stability away from Γ wasn't calculated. Intensities are areas, averaged over directions and for a mole of the formula as it's written. A relative one has the largest as 100, and is null where symmetry forbids the line. Only the main shares of the kinetic energy are given. A line with no motion named may still stretch bonds."], "caution": "The crystal's structure or ground state is in some doubt; see the notes after the results.", "values": {"infrared_active_lines": 4, "strongest_line_cm-1": 255, "its_intensity_km_per_mol": 1425, "total_intensity_km_per_mol": 1583, "highest_polar_longitudinal_frequency_cm-1": 276, "lines": [{"frequency_cm-1": 65, "symmetry": "T2", "relative_intensity": 0, "raman_active": true, "kinetic_energy": "In 38%, As 37%, Ga 25%"}, {"frequency_cm-1": 78, "symmetry": "T1", "relative_intensity": null, "raman_active": false, "kinetic_energy": "Ga 59%, As 41%"}, {"frequency_cm-1": 212, "symmetry": "E", "relative_intensity": null, "raman_active": true, "kinetic_energy": "As 100%"}, {"frequency_cm-1": 217, "symmetry": "T2", "relative_intensity": 6, "raman_active": true, "kinetic_energy": "Ga 55%, In 33%"}, {"frequency_cm-1": 225, "symmetry": "A1", "relative_intensity": null, "raman_active": true, "kinetic_energy": "As 100%", "motion": "stretches In–As"}, {"frequency_cm-1": 237, "symmetry": "T1", "relative_intensity": null, "raman_active": false, "kinetic_energy": "As 59%, Ga 41%", "motion": "stretches Ga–As"}, {"frequency_cm-1": 244, "symmetry": "T2", "relative_intensity": 5, "raman_active": true, "kinetic_energy": "As 54%, Ga 36%"}, {"frequency_cm-1": 255, "symmetry": "T2", "relative_intensity": 100, "raman_active": true, "kinetic_energy": "Ga 51%, As 48%", "motion": "stretches Ga–As"}]}, "structure": {"cell": {"a": 5.757}, "sites": [["In", "1a", 0, 0, 0], ["Ga", "3c", 0, 0.5, 0.5], ["As", "4e", 0.2596, 0.2596, 0.2596]], "relaxed_in": "r²SCAN+rVV10", "starting_structure": "an ordered model of a disordered alloy, made by putting other elements into a structure from the Materials Project or the Crystallography Open Database and relaxing it with the learned potential PET-OMat"}, "ground_state": {"method": "r²SCAN+rVV10", "program": "dft", "energy_above_hull_meV_per_atom": 20, "magnetic_order": "none"}, "notes_on_the_results": {"notes": ["The Born charges, as means over directions and each element's atoms, are 2.35 for In, 2.24 for Ga and −2.27 for As. A flat surface's strongest phonon polariton, at which the permittivity is −1, lies at 274 cm⁻¹.", "The remaining notes are on the crystal's structure and ground state.", "At its size, the gap in r²SCAN+rVV10 is typically 20 to 40% too narrow, by our tests, and can be under half the real one."]}, "run_times": {"this_property": ["r²SCAN+rVV10 finite-difference Γ-point phonons with their ground state (8 atoms, 256 k-points): 28 s on 16 vCPUs (AMD EPYC).", "r²SCAN DFPT permittivity and Born charges with their ground state (8 atoms, 256 k-points, 256-point k-mesh for the density and further k-points of its own for the field's response): 20 s on 16 vCPUs (AMD EPYC).", "Together these used 13 vCPU-minutes."]}}